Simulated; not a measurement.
{"formula": "Ti4Co2Ni3", "space_group": "C2/m", "property": "magnetic moments under pressure", "method": {"name": "r²SCAN, from cells of slightly less and more volume with the shape and atoms relaxed, at 0 K", "program": "dft", "known_error": "In our tests of r²SCAN on three strongly magnetic metals, the net moment's fall with pressure was within 12% of the measured one in two of them, but three times too small in YFe₂, and in 29 crystals whose d ln m/d ln V was 1 or more, another meta-GGA found no magnetic order in half, and typically differed by a factor of two in the rest."}, "notes": ["The remaining notes are on the crystal's structure and ground state.", "r²SCAN puts the magnetic metals Cr, Fe and Co too low in energy beside many of their compounds, so one that has been made can seem unstable, most of all where that element is among its competing phases.", "r²SCAN can give a metal moments that are too large, or that the real one lacks, and can choose the wrong order."], "values": {"log_moment_slope_with_log_volume": 2.34, "hydrostatic_bulk_modulus_GPa": 159}, "structure": {"cell": {"a": 7.759, "b": 3.937, "c": 7.752, "beta": 100}, "sites": [["Ti", "4i", 0.034, 0, 0.3377], ["Ti", "4i", 0.3421, 0, 0.1143], ["Co", "4i", 0.3111, 0, 0.7777], ["Ni", "2a", 0, 0, 0], ["Ni", "4i", 0.3392, 0, 0.4534]], "relaxed_in": "r²SCAN", "starting_structure": "a calculated one from the Alexandria database"}, "ground_state": {"method": "r²SCAN", "program": "dft", "energy_above_hull_meV_per_atom": 120, "magnetic_order": "ferrimagnetic"}, "notes_on_the_results": {"notes": ["With 2% less and more volume (steps of 0.02 in ln V), and the shape and atoms relaxed, in the same magnetic order, the pressure changes by +3.32 and −3.05 GPa, which is a bulk modulus of 159 GPa. Each 1% of volume changes a by 0.30%, b by 0.47% and c by 0.23%, and the angles too.", "The integral of the spin density's size, which is 0.68 μB per atom, changes by −4.75% when squeezed and by +4.62% when stretched, so d ln m/d ln V is 2.34. The net moment changes by +0.009 and −0.005 μB per formula unit."]}, "run_times": {"this_property": ["r²SCAN relaxation in a fixed cell, 9 runs (9 atoms, 784 k-points, spin-polarised): from 40 s (2 steps) to 1.8 min (4 steps) on 16 vCPUs (Intel Xeon), summing to 10 min."]}}